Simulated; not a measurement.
{"formula": "LaTa3O9", "space_group": "Pnma", "property": "doping limits", "method": {"name": "r²SCAN supercells of the charged native defects, at one k-point, corrected for their size, and set against HSE06's band edges", "program": "VASP 6.6.1, with our DFT code for the band edges and the permittivity, and pydefect 0.10.1 for the correction", "known_error": "Where two crystals' limits differed by 0.75 eV or more, the one with the lower value had reached the higher measured carrier density in 26 of 26 p-type pairs, mostly against three oxides, and 36 of 47 n-type ones, and in wide gaps the limits can be too hopeful by 0.7 eV or more."}, "notes": ["A limit is the Fermi level at which the first of these native defects costs nothing, and says nothing of whether a dopant dissolves or is shallow.", "The remaining notes are on the crystal's structure and ground state.", "In a wide-gap oxide of Ti, V, Nb, Ta, Mo or W, the gap in r²SCAN is typically 0 to 15% below the measured edge of absorption, by our tests."], "caution": "Some of these results are doubtful; see the notes after them.", "structure": {"cell": {"a": 6.589, "b": 7.685, "c": 12.528}, "sites": [["La", "4c", 0.0486, 0.25, 0.5231], ["Ta", "4a", 0, 0, 0], ["Ta", "8d", 0.2188, 0.0022, 0.2836], ["O", "4c", 0.1918, 0.25, 0.3186], ["O", "4c", 0.2938, 0.25, 0.7959], ["O", "4c", 0.4364, 0.25, 0.5204], ["O", "8d", 0.0271, 0.0327, 0.1565], ["O", "8d", 0.0899, 0.017, 0.6657], ["O", "8d", 0.2165, 0.5278, 0.4568]], "relaxed_in": "r²SCAN", "starting_structure": "a measured one from the Crystallography Open Database"}, "values": {"host_band_gap_eV": 4.29, "p_type_limit_above_valence_band_eV": 1.62, "n_type_limit_below_conduction_band_eV": -0.02, "growth_for_these_limits": "the best for each doping"}, "ground_state": {"method": "r²SCAN", "program": "our DFT code", "energy_above_hull_meV_per_atom": 0, "magnetic_order": "none"}, "notes_on_the_results": {"notes": ["The limits are from vacancies of La, Ta and O; interstitial La, Ta and O; the antisites O on La, O on Ta, La on O, Ta on O, Ta on La and La on Ta. Of the sites of O, only three were calculated. Net charges are in brackets, with any spin. With its electrons paired, each is taken at its usual charges, or, if it has none, at growing charges of both signs, up to one that is too great for it, and beyond 4 only as far as its ions' full charges lead. Unpaired electrons are tried where one of those states has a level for them. A listed state needn't be the defect's stable one anywhere in the gap, and at a high charge may include carriers that the host traps beside it. The supercell has 104 atoms, and its images lie 10.1 Å apart. There, at one mean-value k-point, away from Γ, VASP relaxed 111 defect structures with PBEsol, and then, with r²SCAN, each defect's best at each charge that it held. A relaxation stops, often at its first step in the second functional, once it is predicted to gain under 4 meV more in the first or 8 meV in the second, and that gain is counted. One that runs out of steps may have up to 50 meV left. The size correction (after Kumagai and Oba) uses a static permittivity taken as 30 to over 200 by axis. In our DFT code's perturbation theory with r²SCAN a polar vibration is too near zero in frequency to fix the permittivity, and that vibration is taken as real and very soft.", "Aligned by the mean electrostatic potential, HSE06's valence-band top lies 0.69 eV below r²SCAN's, and its conduction-band bottom 0.33 eV above r²SCAN's, whose gap is 3.28 eV with the supercell's settings. These values leave out spin–orbit coupling, which narrows the ground state's gap by 0.03 eV. HSE06 can make a gap this wide too narrow, and both limits too hopeful. In our tests the limits were up to 0.7 eV too hopeful in main-group oxides and nitrides, and the gaps fell shortest in salts, while those of titanates and a tantalate were about right. The chemical potentials are bounded by the crystal's competing phases, calculated in our DFT code with r²SCAN at 0 K, and by O₂ at 1000 K and 1 bar, with free energies from CODATA and the NIST-JANAF tables. Any lower form of its own formula is ignored.", "p-type limit: 1.62 eV, counted from the valence-band top into the gap. With the Fermi level there, the O vacancy (2+) costs nothing. This is in the growth that favours p-type doping most, with chemical potentials, counted from the elements at 0 K, of −8.62 eV for La, −8.17 eV for Ta and −1.10 eV for O, in equilibrium with O₂ gas at 1000 K and 1 bar and solid LaTa₇O₁₉ from the Materials Project.", "In that growth, with the Fermi level at the valence-band top, the formation energies, in the order in which the donors would pin it, are −3.24 eV for the O vacancy (2+), −9.42 eV for Ta on O (7+), −6.64 eV for interstitial Ta (5+), −5.43 eV for La on O (5+), −3.17 eV for interstitial La (3+), −6.29 eV for Ta on O (6+, spin 1/2), −3.68 eV for interstitial Ta (4+, spin 1/2), −3.46 eV for Ta on O (5+), −1.13 eV for Ta on La (2+), −1.83 eV for La on O (4+, spin 1/2), 0.31 eV for Ta on O (4+, spin 1/2), 0.76 eV for interstitial La (2+, spin 1/2), 1.87 eV for La on O (3+), 3.24 eV for Ta on O (3+), 5.09 eV for O on Ta (4+, spin 1/2), 5.56 eV for O on Ta (3+, spin 1), 2.26 eV for Ta on La (+, spin 1/2), 5.63 eV for La on O (2+, spin 1/2), 6.14 eV for O on Ta (2+, spin 1/2), 7.04 eV for Ta on O (2+, spin 1/2), 7.63 eV for O on Ta (+), 10.32 eV for La on O (+) and 11.41 eV for Ta on O (+). Around the O vacancy (2+), one O atom nearby moves 2.1 Å, into the empty site (so that the vacancy is then on that atom's site), and then has 3 Ta at 2.05 to 2.16 Å.", "n-type limit: −0.02 eV, counted from the conduction-band bottom into the gap, and so inside the band. Only with the Fermi level there would interstitial O (2−) cost nothing. In a gap this wide, the error in that edge leaves it open whether n-type doping is hindered. This is in the growth that favours n-type doping most, with chemical potentials, counted from the elements at 0 K, of −3.59 eV for La, 0.00 eV for Ta and −4.38 eV for O, in equilibrium with elemental Ta and solid LaTaO₄ from the Materials Project.", "In that growth, with the Fermi level at the conduction-band bottom, the formation energies, in the order in which the acceptors would pin it, are 0.05 eV for interstitial O (2−), 0.63 eV for the La vacancy (3−), 1.22 eV for O on La (5−), 2.66 eV for O on Ta (7−), 2.27 eV for the Ta vacancy (5−), 1.65 eV for La on Ta (2−), 5.97 eV for O on Ta (6−, spin 1/2), 5.28 eV for O on La (4−, spin 1/2), 5.45 eV for the Ta vacancy (4−, spin 1/2), 4.29 eV for Ta on O (3−), 8.36 eV for O on Ta (5−), 3.66 eV for Ta on O (2−, spin 1/2), 3.89 eV for the La vacancy (2−, spin 1/2), 6.19 eV for O on La (3−), 10.15 eV for O on Ta (4−, spin 1/2), 8.15 eV for La on O (3−), 3.16 eV for Ta on O (−), 3.40 eV for interstitial O (−, spin 1/2), 12.15 eV for O on Ta (3−), 8.51 eV for La on O (2−, spin 1/2), 8.70 eV for O on La (2−, spin 1/2), 5.00 eV for La on Ta (−, spin 1/2), 6.47 eV for La on O (−), 14.34 eV for O on Ta (2−, spin 1/2), 12.11 eV for O on La (−) and 17.22 eV for O on Ta (−). Where a defect costs more at a greater charge, by these energies it never takes that charge with the Fermi level in the gap. Interstitial O (2−) has 2 Ta at 2.01 Å, 1 O at 2.33 Å and 1 La at 2.49 Å.", "O on La (+) is left out, since it doesn't hold that charge here, and takes electrons from the valence band or from distant atoms. Whether a defect holds a charge was tested only in PBEsol or r²SCAN, so a state that is left out might be held with the Fermi level between r²SCAN's band edge and HSE06's. A hole or an electron in a wide orbital that is made of a band's own states is taken to move with that band's edge from r²SCAN to HSE06. The formation energies above include that change, which is 0.65 eV for La on O (+), 0.69 eV for O on La (4−, spin 1/2), 1.30 eV for La on O (−), 0.33 eV for La on O (2−, spin 1/2) and 0.65 eV for Ta on O (3−).", "Another form of this crystal is 4 meV per atom lower, so this one may be unstable to a distortion that this supercell can't hold."]}, "run_times": {"this_property": ["Our DFT code, r²SCAN single point (52 atoms, 18 k-points): 13 s on 16 vCPUs (AMD EPYC).", "Our DFT code, HSE06 single point (52 atoms, 8 k-points): 3.9 min on 16 vCPUs (AMD EPYC).", "Our DFT code, r²SCAN single point with band energies (52 atoms, 32 k-points, bands at 4 k-points): 14 s on 16 vCPUs (AMD EPYC).", "Our DFT code, r²SCAN DFPT Γ-point phonons, permittivity and Born charges with their ground state (52 atoms, 18 k-points, further k-points of its own for the field's response): 5.3 min on 16 vCPUs (AMD EPYC).", "Our DFT code, r²SCAN DFPT Γ-point phonons with their ground state (52 atoms, 72 k-points): 11 min on 16 vCPUs (AMD EPYC).", "pydefect, finite-size charge corrections, 161 runs: 2 to 4 s each on 4 vCPUs (AMD EPYC), summing to 8.1 min.", "Its runs, timed or not, include those on the perfect crystal, and any on an element, but not those behind its hull of competing phases."]}}